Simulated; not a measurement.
{"formula": "Sr6YMn(BO3)6", "space_group": "P-1", "property": "orbital make-up of the electronic states", "method": {"name": "r²SCAN+U (U = 1.7 eV on Mn), with Löwdin's projections of the states", "program": "our DFT code", "known_error": "In our tests on eleven compounds of Cr to Ni, VASP's U, which acts on other orbitals than our DFT code's, gave the d states 1 to 9 points more of the valence edge, in one made the lowest empty state another band's, and moved the d states' centre up by up to 0.4 eV and the anion's p down by up to 0.6 in the five where those were compared, while another choice of orbitals often changes a share by 10 to 60% of itself."}, "notes": ["Our DFT code projects the states on free atoms' orbitals, made orthogonal by Löwdin's method, and our own script averages over energy, so counts and shares are approximate.", "A shell's centre is the mean energy of the middle 80% of its filled states, over all its element's atoms, and its marks are the means around their 10% and 90% points. Its count includes its share of the bonds, so a formally empty shell has one too.", "What a shell has below the lowest energy that is counted, as in the 2s bands of N, O and F, is left out, so its count can be short.", "Energies are from the valence-band top, and states are counted down to −12 eV. A shell may have gaps between its marks, so its centre is a mean and needn't be a level. Weight in a distant band can pull a mark far out, and the centre too.", "The U lowers the filled states of the shell that it acts on and raises the empty ones, so these figures depend on its size.", "The shares of the highest filled and the lowest empty state are means over any states that are degenerate with them. Those within 0.3 eV can differ, since a flatter band nearby can outweigh that state.", "The rest of the states lies in shells that aren't named, such as most elements' outer s, or in no orbital, as between the atoms. Most metals' empty p shells aren't projected on, so their neighbours' counts and shares take in part of that weight.", "The empty d shell of Sr is projected on for the shares, and not for the counts.", "The d shells of Sr and Y are wide enough to take in part of the neighbours' states, so their weight in the filled states can be too high.", "The remaining notes are on the crystal's structure and ground state.", "In our tests on oxides, the gap in r²SCAN with a U missed measured ones by 0.5 eV on average, and was about as often too wide as too narrow.", "r²SCAN+U can choose the wrong magnetic order, or give one to a crystal that really has none.", "With a U, an order of the d orbitals can distort a crystal far more than it really does."], "caution": "The crystal's structure or ground state is in some doubt; see the notes after the results.", "structure": {"cell": {"a": 7.629, "b": 7.636, "c": 7.786, "alpha": 104.65, "beta": 105.67, "gamma": 105.36}, "sites": [["Sr", "2i", 0.1649, 0.2639, 0.6536], ["Sr", "2i", 0.2703, 0.6494, 0.1625], ["Sr", "2i", 0.3487, 0.8311, 0.7356], ["Y", "1a", 0, 0, 0], ["Mn", "1h", 0.5, 0.5, 0.5], ["B", "2i", 0.0518, 0.3743, 0.2978], ["B", "2i", 0.2968, 0.0498, 0.3782], ["B", "2i", 0.3793, 0.2985, 0.0398], ["O", "2i", 0.0079, 0.819, 0.7219], ["O", "2i", 0.0679, 0.5524, 0.8009], ["O", "2i", 0.183, 0.2779, 0.985], ["O", "2i", 0.2015, 0.9302, 0.4527], ["O", "2i", 0.2344, 0.5003, 0.4315], ["O", "2i", 0.2786, 0.9899, 0.1892], ["O", "2i", 0.4284, 0.2346, 0.4993], ["O", "2i", 0.442, 0.1862, 0.9215], ["O", "2i", 0.4926, 0.5627, 0.7892]], "relaxed_in": "r²SCAN+U (U = 1.7 eV on Mn)", "starting_structure": "a calculated one from the Materials Cloud three-dimensional crystals database, as copied in the data set Massive Atomic Diversity"}, "values": {"filled_shells": {"Y 4d": {"electrons_per_atom": 1.1, "centre_eV": -3.97, "lower_mark_eV": -6.1, "upper_mark_eV": -1.9}, "Mn 3d": {"electrons_per_atom": 4.9, "centre_eV": -3.82, "lower_mark_eV": -6.4, "upper_mark_eV": -1.1}, "B 2p": {"electrons_per_atom": 1.0, "centre_eV": -4.92, "lower_mark_eV": -5.8, "upper_mark_eV": -3.6}, "O 2p": {"electrons_per_atom": 5.1, "centre_eV": -3.23, "lower_mark_eV": -6.0, "upper_mark_eV": -1.3}}, "shares_within_0.3_eV_of_the_valence_band_top_percent": {"O 2p": 62, "Mn 3d": 32, "Sr 4d": 1, "B 2p": 1, "the rest": 4}, "shares_within_0.3_eV_of_the_conduction_band_bottom_percent": {"Mn 3d": 54, "O 2p": 36, "B 2p": 2, "Sr 4d": 1, "the rest": 7}, "shares_of_the_highest_filled_state_percent": {"O 2p": 64, "Mn 3d": 31, "Sr 4d": 1, "B 2p": 1, "the rest": 4}, "shares_of_the_lowest_empty_state_percent": {"Mn 3d": 53, "O 2p": 36, "B 2p": 3, "Sr 4d": 1, "the rest": 7}, "other_spins_edge_below_the_valence_band_top_eV": 0.78, "other_spins_edge_above_the_conduction_band_bottom_eV": 2.03, "top_and_bottom_have_opposite_spins": false}, "ground_state": {"method": "r²SCAN+U", "program": "our DFT code", "energy_above_hull_meV_per_atom": 0, "magnetic_order": "ferromagnetic", "kind_of_order_is_decided_in_this_method": false}, "notes_on_the_results": {"notes": ["The remaining notes are on the crystal's structure and ground state.", "The crystal's relaxation began in space group R-3 with 32 atoms in the primitive cell, and didn't keep that symmetry.", "The magnetic order is undecided, since the lowest states are too close to rank with confidence. The spins lie 7.6 Å or more apart and hardly couple, so they would be paramagnetic at all but the lowest temperatures.", "The gap depends on the order: in r²SCAN+U and on the same k-points, another state, with opposed spins and no net moment, has a gap that is 0.07 eV wider.", "The electrons with a U may settle in several states, and this is the lowest that a search found in this cell."]}, "run_times": {"this_property": ["Our DFT code, r²SCAN+U single point with density of states, 2 runs (32 atoms, 4×4×4 k-mesh, 8×8×8 k-mesh for the density of states, spin-polarised): 2.6 to 3.0 min each on 16 vCPUs (AMD EPYC).", "Of these, the runs added for the analysis of the shells used 49 vCPU-minutes.", "Of these, the runs added for the analysis of the band edges used 42 vCPU-minutes."]}}